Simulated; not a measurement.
{"defect": "Zn in place of Al", "place": "1.3 Å into the amorphous Al₂O₃ from interface 1, amorphous In₃GaZn₂O₈ under amorphous Al₂O₃", "stack": "amorphous Al₂O₃ on amorphous In₃GaZn₂O₈", "series": ["Zn on the Al site of amorphous Al₂O₃ in a stack of amorphous Al₂O₃ on amorphous In₃GaZn₂O₈, by its depth at interface 1, amorphous In₃GaZn₂O₈ under amorphous Al₂O₃"], "model": "The clean cell has 270 atoms and is 11.0 × 11.0 Å in the plane. It repeats 15 Å of amorphous In₃GaZn₂O₈ and 12 Å of amorphous Al₂O₃, with no vacuum. The periodic stack has 15 Å of amorphous In₃GaZn₂O₈ and 12 Å of amorphous Al₂O₃, with two abrupt interfaces and no hydrogen. Both glasses were melted and quenched together, with walls to keep their cations from mixing, on the learned potential NEP89, and then annealed on the learned potential PET-MAD, while a restraint kept the layers from polarising along the normal. This one was chosen from 8 that r²SCAN relaxed, by their energies, gaps, built-in fields and odd coordinations. It was quenched as InGaZnO₄, and In then replaced half of the Ga, evenly in depth and on the sites with more neighbours. r²SCAN aged it by keeping whichever of 882 local disturbances lowered it, and relaxed its atoms and its period at a fixed area. The glass rearranged on that replacement, with atoms moving by up to 2.1 Å, so a site may have other neighbours than in the InGaZnO₄ stack. It is one model of many possible local structures.", "method": "Plane-wave PAW DFT in our DFT code, with waves that fade out about a cutoff of 510 eV and end at 561, the one k-point (¼, ¼, ¼) and 0.01 eV of Gaussian smearing. The meta-GGA r²SCAN and the screened hybrid HSE06 each relaxed all the atoms, at a fixed lattice. The learned potential PET-MAD, which knows no charge, relaxed 48 starts near this site and proposed 18 forms. Rough neutral single points, and then the relaxed states' orbitals, suggested which charges could be stable with the Fermi level between about -0.1 and 3.9 eV on HSE06's scale below. No charge past ±4 was tried, nor past ±2 in a cell that differs from the clean one only by an O atom or an added H. r²SCAN relaxed the likeliest forms, and some that were built by rule, with the charge +1, 0 or −1. In each charge that it held, it also relaxed any new form among the lowest two that another learned potential found from those forms and 32 or more distortions. That search had two rounds, whose starts and forms are counted together, repeats included. The second had more and other distortions, and handed up to twice as many forms to r²SCAN. HSE06 relaxed the lowest of them and further starts, with the charge +1, 0 or −1. Each charge's lowest state was then solved again, in every functional, with a free spin and a search for lower electronic states. A charge counts only if it stays at the defect. Its periodic images are removed by this study's own solution of Komsa and Pasquarello's model, with a Gaussian charge and a fitted dipole between layers of calculated permittivity, lined up at the far atoms. As a check, HSE06 relaxed each state again in a cell of twice the area, without that search. A layer's band edges are calculated apart, in the same functional on a k-mesh, and lined up by the potential at its inner atoms. They are the bulk material's, and lack a thin layer's confinement, though a monolayer's are those of the lone sheet. A crystal's have r²SCAN's shift from spin–orbit coupling, which nothing else has, and a glass's lie in the tails of its bands. No energy has vibrations or temperature.", "known_errors": "Against 10 measured levels of dangling bonds at Si and SiC under SiO₂, HSE06 was 0.58 eV off on average (28% of the gap). That failed our check, as it did no better between like cases than predicting no change. On Si its +1/0 levels were on average 0.31 eV too low (28%), and its 0/−1 levels 0.13 eV too high (12%). On SiC those of a C adatom over a second-layer C, which may not be the measured centre, were 2.01 eV too high (62%). Against 46 measured levels of main-group defects in bulk crystals, placed in the middle of such stacks' channels, HSE06 gave a value for 43, and was 0.13 eV off on average (7% of the gap). That missed our marks, but beat predicting no change between like cases. Against 24 measured levels of transition metals placed likewise, HSE06 was 0.18 eV off on average (13% of the gap). That passed our check. Against 9 measured levels in insulators, which are less surely assigned, HSE06 gave a value for 7, and was 0.54 eV off on average (8% of the insulator's calculated gap), mostly too low. That missed our marks, but beat predicting no change between like cases. Against 36 measured valence offsets at insulators, HSE06 was 0.73 eV off on average (36% of their size), mostly too low. That missed our marks, but beat predicting no change between like cases. HSE06's isotropic hyperfine couplings were a median of 22% from 9 measured ones. That missed our marks, but beat predicting no change between like cases. A 4×4 k-mesh moved r²SCAN's formation energies of seven defects by up to 0.03 eV (about 1%) in a stack on Si that is 12 Å wide, and a Si vacancy's by 0.18 eV (about 5%) in one of 11 Å. The search for forms had one round unless the method says two, and it can miss a lower one, above all in a glass. After one round, a harder search put some charge over 0.1 eV lower in r²SCAN in 18 of 70 random defects, by 0.55 eV on average (19% of those formation energies) and up to 1.3. After two, a third round did so in 8 of 50 others, by 0.47 eV on average (23% of those formation energies) and up to 1.0. A state with fewer than two unpaired electrons had our DFT code's light search for lower electronic states, and its standard one lowered none of 180 such states. In 139 defects, VASP's r²SCAN levels on the same structures differed by 0.02 eV on average (0.8% of the first layer's HSE06 gap).", "notes": ["In HSE06's charge +1 the stack has rebonded well beyond the defect, and an atom over 5 Å away has moved by over 1 Å. Its energy and levels include that rearrangement.", "In HSE06's charge +1 the stack's own anions have bonded to each other (O138–O264), which takes two holes. A level that makes such a bond may be the stack's own, and the search reaches it beside only some defects.", "The defect may have further levels in its own layer's wider gap, since a charge whose orbital lies in the bands of amorphous In₃GaZn₂O₈ can't be kept on it here.", "A level within about 1 eV of an edge of amorphous Al₂O₃ may be that of a carrier which the glass traps by itself, beside the defect.", "In HSE06 the valence band of amorphous Al₂O₃ reaches into the gap of amorphous In₃GaZn₂O₈, to 0.11 eV, so a level or a Fermi level under that lies in that band."], "conventions": "Edges, levels and orbitals count from each functional's own valence edge of amorphous In₃GaZn₂O₈, where that layer comes nearest to the defect. A formation energy has the Fermi level there, and exchanges atoms with hcp Zn and fcc Al. A solid element has its r²SCAN structure, a dense k-mesh, and no spin unless it's Cr, Mn, Fe, Co or Ni. A hybrid's energy for a metal is a doubtful zero, as the program often warned there of an unstable state, and its search lowered Co and Ni by 0.1 to 0.3 eV an atom. Atoms keep their numbers in the clean stack. The near atoms' places count from the defect's centre, with z across the layers. Each is at its periodic image nearest that, so a bond may cross the cell's edge. An IAO charge is an atom's charge in our DFT code's intrinsic atomic orbitals. A distortion includes any shift of whole layers against each other, which so small a cell can exaggerate.", "the_site_in_the_clean_stack_in_HSE06": {"atoms": [{"atom": "Al178", "bonds_angstrom": ["O 1.739", "O 1.764", "O 1.784", "O 1.793"], "bond_angles_degrees": [99.2, 102.4, 108.5, 111.4, 112.4, 121.2], "iao_charge": 1.33}]}, "band_edges_eV": {"HSE06": {"amorphous In₃GaZn₂O₈": {"valence": 0.0, "conduction": 2.26}, "amorphous Al₂O₃": {"valence": 0.11, "conduction": 5.55}}, "HISS": {"amorphous In₃GaZn₂O₈": {"valence": 0.0, "conduction": 3.19}, "amorphous Al₂O₃": {"valence": 0.02, "conduction": 6.53}}, "TASK": {"amorphous In₃GaZn₂O₈": {"valence": 0.0, "conduction": 2.07}, "amorphous Al₂O₃": {"valence": -0.01, "conduction": 6.11}}, "r²SCAN": {"amorphous In₃GaZn₂O₈": {"valence": 0.0, "conduction": 1.18}, "amorphous Al₂O₃": {"valence": 0.09, "conduction": 4.47}}}, "lowest held charges as the Fermi level rises through the gap of amorphous In₃GaZn₂O₈": {"HSE06": ["+1", "−1"], "HISS": ["+1", "−1"], "TASK": ["0", "−1"], "r²SCAN": ["0", "−1"]}, "charge_transition_levels": [{"charges": "+1/0", "eV": {"HSE06": 1.38, "HISS": 2.08, "TASK": -0.33}, "against amorphous In₃GaZn₂O₈": {"in the gap": ["HSE06", "HISS"], "under the valence edge": ["TASK"]}, "in_HSE06": {"both_charges_can_be_the_lowest": false, "mass_weighted_distortion_angstrom_root_u": 12.7, "note": "The two charges differ in their bonds, so the distortion and any relaxation energy include that rebonding, which may have a barrier.", "from the edges of amorphous In₃GaZn₂O₈, eV": {"over_valence": 1.38, "under_conduction": 0.88}, "from the edges of amorphous Al₂O₃, eV": {"over_valence": 1.27, "under_conduction": 4.17}, "eV in a cell of twice the area": 1.35}}, {"charges": "+1/−1", "eV": {"HSE06": 1.14, "HISS": 1.69, "TASK": -0.1}, "against amorphous In₃GaZn₂O₈": {"in the gap": ["HSE06", "HISS"], "under the valence edge": ["TASK"]}, "in_HSE06": {"both_charges_can_be_the_lowest": true, "mass_weighted_distortion_angstrom_root_u": 15.9, "note": "The two charges differ in their bonds, so the distortion and any relaxation energy include that rebonding, which may have a barrier.", "from the edges of amorphous In₃GaZn₂O₈, eV": {"over_valence": 1.14, "under_conduction": 1.12}, "from the edges of amorphous Al₂O₃, eV": {"over_valence": 1.03, "under_conduction": 4.4}, "eV in a cell of twice the area": 1.1}}, {"charges": "0/−1", "eV": {"HSE06": 0.91, "HISS": 1.29, "TASK": 0.12, "r²SCAN": 0.3}, "against amorphous In₃GaZn₂O₈": {"in the gap": ["HSE06", "HISS", "TASK", "r²SCAN"]}, "in_HSE06": {"both_charges_can_be_the_lowest": false, "mass_weighted_distortion_angstrom_root_u": 4.9, "note": "The two charges differ in their bonds, so the distortion and any relaxation energy include that rebonding, which may have a barrier.", "from the edges of amorphous In₃GaZn₂O₈, eV": {"over_valence": 0.91, "under_conduction": 1.36}, "from the edges of amorphous Al₂O₃, eV": {"over_valence": 0.79, "under_conduction": 4.64}, "at the fixed atoms of charge 0": {"vertical_level_eV": 2.22, "relaxation_energy_eV": 1.31}, "at the fixed atoms of charge −1": {"vertical_level_eV": 0.15}, "eV in a cell of twice the area": 0.84}}], "U = E(q+1) + E(q−1) − 2E(q), in eV, by q": {"0": {"HSE06": -0.48, "HISS": -0.79, "TASK": 0.44}}, "charge_states": [{"charge": "+1", "formation_energy_eV": {"HSE06": 4.55, "HISS": 4.39}, "in_HSE06": {"net_spin_moment_mu_B": 0, "atoms": [{"atom": "Zn271", "bonds_angstrom": {"O262": 1.907, "O101": 1.918, "O264": 1.993, "O259": 2.036}, "bond_angles_degrees": [90.6, 93.7, 107.5, 112.8, 121.3, 130.3], "iao_charge": 1.55}, {"atom": "In3", "bonds_angstrom": {"O268": 1.971, "O266": 1.995, "O103": 2.103, "O74": 2.139}, "bond_angles_degrees": [88.8, 90.9, 99.5, 104.9, 120.7, 144.0], "iao_charge": 1.19, "iao_charge_in_the_clean_stack": 1.16}, {"atom": "O138", "bonds_angstrom": {"O264": 1.489, "Zn44": 1.918, "In14": 2.121}, "bond_angles_degrees": [71.6, 105.4, 156.9], "iao_charge": -0.61, "iao_charge_in_the_clean_stack": -0.99}, {"atom": "In31", "bonds_angstrom": {"O130": 2.023, "O70": 2.047, "O112": 2.135, "O117": 2.163}, "bond_angles_degrees": [84.5, 87.4, 101.1, 110.6, 132.7, 146.5], "iao_charge": 1.26, "iao_charge_in_the_clean_stack": 1.25}, {"atom": "O206", "bonds_angstrom": {"Zn56": 1.923, "In36": 2.064, "In30": 2.194}, "bond_angles_degrees": [102.0, 105.0, 133.2], "iao_charge": -0.96, "iao_charge_in_the_clean_stack": -0.95}, {"atom": "In36", "bonds_angstrom": {"O206": 2.064, "O75": 2.112, "O245": 2.134, "O261": 2.154, "O70": 2.254}, "iao_charge": 1.15, "iao_charge_in_the_clean_stack": 1.15}, {"atom": "O224", "bonds_angstrom": {"Zn50": 1.944, "Zn56": 2.05, "In6": 2.174, "In38": 2.207}, "bond_angles_degrees": [89.8, 91.7, 92.2, 111.1, 118.8, 146.1], "iao_charge": -1.09, "iao_charge_in_the_clean_stack": -1.1}, {"atom": "Zn44", "bonds_angstrom": {"O193": 1.897, "O138": 1.918, "O104": 2.009, "O74": 2.077}, "bond_angles_degrees": [87.6, 91.9, 108.7, 115.0, 122.6, 124.7], "iao_charge": 1.52, "iao_charge_in_the_clean_stack": 1.52}], "new_bonds_angstrom": {"In6–O132": 2.5, "In14–O225": 2.39, "In38–O224": 2.21, "Zn44–O104": 2.01, "O101–Zn271": 1.92, "O115–Al182": 1.9, "O122–Al146": 1.88, "O134–Al171": 1.95, "O138–O264": 1.49, "O259–Zn271": 2.04, "O262–Zn271": 1.91, "O264–Zn271": 1.99}, "broken_bonds_angstrom": {"In3–O138": 2.75, "In31–O206": 2.9, "In36–O224": 3.61, "Zn44–O264": 2.72, "O98–Al154": 2.4, "O134–Al182": 2.78}, "largest_move_of_a_host_atom_angstrom": {"within 5 Å": 1.2, "beyond": 1.0}, "included_correction_for_periodic_images_eV": -0.06, "near_atoms_angstrom": {"Zn271": [0.01, 0.0, 0.05], "O101": [0.22, 1.89, -0.16], "O262": [0.56, -0.89, 1.65], "O264": [1.41, -0.33, -1.33], "O259": [-1.63, -1.18, -0.19], "O138": [1.08, -1.26, -2.45], "Al147": [-0.82, -1.33, 2.59], "Al168": [-3.01, -0.13, 0.37], "O260": [0.77, -2.97, 0.04], "Ga11": [1.12, 2.33, -1.69], "O61": [-2.63, 1.46, 0.94], "O250": [-2.26, -0.44, 2.3], "Al180": [-1.2, -3.05, 0.0], "Al164": [-0.29, 3.13, 1.02], "Al157": [1.53, -2.39, 1.69], "O137": [-0.57, 2.31, 2.52], "In14": [2.42, -2.24, -1.13], "O193": [0.6, 1.68, -3.32], "O268": [-1.49, -3.11, -1.84], "Zn44": [0.55, -0.12, -3.9], "O74": [-1.21, -1.22, -3.99], "In3": [-0.53, -3.2, -3.56], "O104": [1.12, -0.76, -5.72], "O266": [1.09, -3.94, -4.46], "O117": [5.29, 1.56, -2.5], "O70": [3.25, 1.96, -5.0], "In31": [4.29, 3.09, -3.65], "O112": [3.17, 4.82, -3.1], "O103": [-1.79, -4.29, -4.83], "In38": [1.69, -2.82, -6.28], "O130": [-5.04, 4.17, -3.29], "O245": [1.25, 2.15, -6.95], "In6": [-0.24, -5.22, -5.96], "In36": [3.27, 2.82, -7.09], "O261": [3.55, 0.73, -7.5], "O224": [1.69, -4.93, -6.92], "In30": [-4.49, 3.38, -6.75], "O206": [4.54, 4.24, -6.3], "Zn56": [3.73, -5.07, -6.72], "Zn50": [0.91, -5.12, -8.69], "O75": [3.24, 3.22, -9.16]}}, "change of HSE06's formation energy in a cell of twice the area, eV": 0.01}, {"charge": "0", "formation_energy_eV": {"HSE06": 5.93, "HISS": 6.47, "r²SCAN": 5.64}, "in_HSE06": {"net_spin_moment_mu_B": 1, "atoms": [{"atom": "Zn271", "bonds_angstrom": {"O262": 1.909, "O101": 1.918, "O264": 1.975, "O259": 2.054}, "bond_angles_degrees": [93.2, 93.2, 109.8, 111.9, 120.9, 128.0], "iao_charge": 1.55}, {"atom": "O264", "bonds_angstrom": {"Zn271": 1.975, "Zn44": 2.085, "In14": 2.101}, "bond_angles_degrees": [103.9, 114.1, 117.4], "iao_charge": -0.85, "iao_charge_in_the_clean_stack": -1.0}, {"atom": "O138", "bonds_angstrom": {"Zn44": 1.922, "In14": 2.101, "In3": 2.128}, "bond_angles_degrees": [100.8, 109.9, 124.6], "iao_charge": -0.83, "iao_charge_in_the_clean_stack": -0.99}, {"atom": "O98", "bonds_angstrom": {"Al192": 1.831, "Al174": 1.847, "Al157": 1.897}, "bond_angles_degrees": [93.4, 96.5, 167.6], "iao_charge": -0.91, "iao_charge_in_the_clean_stack": -0.9}, {"atom": "Al154", "bonds_angstrom": {"O205": 1.767, "O215": 1.775, "O79": 1.783, "O210": 1.863}, "bond_angles_degrees": [89.5, 91.8, 101.9, 116.2, 125.4, 127.7], "iao_charge": 1.33, "iao_charge_in_the_clean_stack": 1.32}, {"atom": "O134", "bonds_angstrom": {"Al149": 1.776, "Al179": 1.935, "Al171": 1.953}, "bond_angles_degrees": [111.7, 122.0, 124.4], "iao_charge": -0.88, "iao_charge_in_the_clean_stack": -0.89}, {"atom": "Al182", "bonds_angstrom": {"O113": 1.772, "O210": 1.794, "O62": 1.821, "O115": 1.907}, "bond_angles_degrees": [79.9, 97.0, 101.3, 117.9, 130.5, 133.2], "iao_charge": 1.36, "iao_charge_in_the_clean_stack": 1.36}], "new_bonds_angstrom": {"O101–Zn271": 1.92, "O115–Al182": 1.91, "O122–Al146": 1.88, "O134–Al171": 1.95, "O259–Zn271": 2.05, "O262–Zn271": 1.91, "O264–Zn271": 1.98}, "broken_bonds_angstrom": {"O98–Al154": 2.36, "O134–Al182": 2.71}, "largest_move_of_a_host_atom_angstrom": {"within 5 Å": 0.95, "beyond": 0.8}, "hirshfeld_spins": {"O264": 0.52, "O138": 0.37}, "hyperfine_couplings_MHz": [{"atom": "O264", "isotope": "O-17", "isotropic": -38.5, "principal_values": [-213.8, 48.6, 49.7]}, {"atom": "O138", "isotope": "O-17", "isotropic": -25.5, "principal_values": [-156.2, 39.5, 40.1]}, {"atom": "Zn44", "isotope": "Zn-67", "isotropic": -64.6, "principal_values": [-72.9, -63.7, -57.2]}, {"atom": "O266", "isotope": "O-17", "isotropic": -7.1, "principal_values": [-18.3, -1.6, -1.4]}], "localised_orbitals": [{"eV": 1.81, "spin": "down", "filling": 0.0, "share_on_the_near_atoms": 0.56, "largest_shares": {"O264": 0.46, "O138": 0.32}}], "included_correction_for_periodic_images_eV": -0.02, "near_atoms_angstrom": {"Zn271": [0.0, 0.0, 0.0], "O262": [0.54, -0.88, 1.6], "O101": [0.14, 1.91, -0.17], "O264": [1.32, -0.33, -1.43], "O259": [-1.67, -1.17, -0.22], "Al147": [-0.84, -1.33, 2.55], "O260": [0.72, -2.98, 0.01], "Al168": [-3.05, -0.12, 0.34], "Ga11": [1.06, 2.37, -1.69], "O61": [-2.68, 1.46, 0.94], "Al157": [1.52, -2.39, 1.63], "O250": [-2.29, -0.43, 2.3], "Al180": [-1.23, -3.06, -0.04], "Al164": [-0.33, 3.14, 1.01], "In14": [2.31, -2.18, -1.27], "Zn44": [0.64, -0.3, -3.4], "O137": [-0.6, 2.31, 2.52], "O138": [1.29, -2.08, -3.1], "O115": [3.14, -2.43, 0.79], "O215": [0.89, 4.44, 1.32], "O205": [3.2, 3.02, 1.75], "In3": [-0.45, -3.22, -3.59], "Al192": [0.9, -4.86, 0.52], "O98": [1.69, -4.23, 2.04], "Al179": [2.81, 4.48, -1.41], "O62": [2.48, -4.96, -0.43], "Al154": [2.41, 4.53, 2.22], "Al182": [3.8, -4.21, 0.58], "Al174": [2.29, -3.9, 3.76], "O113": [5.26, -3.28, 0.17], "O134": [4.57, 4.47, -0.61], "Al171": [4.94, 3.95, 1.24], "O79": [2.57, 5.0, 3.93], "Al149": [-4.95, 4.5, -1.59], "O210": [3.96, 5.46, 1.76]}}, "change of HSE06's formation energy in a cell of twice the area, eV": -0.03, "higher_forms_without_the_electronic_search": {"HSE06": [{"eV_higher": 0.08, "net_spin_moment_mu_B": 1, "new_bonds_angstrom": {"Zn44–O104": 2.19, "O101–Zn271": 1.92, "O122–Zn271": 1.99, "O262–Zn271": 1.87, "O264–Zn271": 2.03}, "broken_bonds_angstrom": {"Zn44–O264": 2.46}}], "r²SCAN": [{"eV_higher": 0.12, "net_spin_moment_mu_B": 1, "new_bonds_angstrom": {"O101–Zn271": 1.93, "O122–Zn271": 1.98, "O262–Zn271": 1.88, "O264–Zn271": 1.97}, "broken_bonds_angstrom": {"O97–Al187": 2.41, "Al165–O222": 2.65}}]}}, {"charge": "−1", "formation_energy_eV": {"HSE06": 6.84, "HISS": 7.76, "r²SCAN": 5.95}, "in_HSE06": {"net_spin_moment_mu_B": 0, "atoms": [{"atom": "Zn271", "bonds_angstrom": {"O262": 1.908, "O264": 1.912, "O101": 1.924, "O259": 2.12}, "bond_angles_degrees": [91.8, 93.1, 112.7, 112.9, 122.4, 125.2], "iao_charge": 1.54}, {"atom": "O98", "bonds_angstrom": {"Al192": 1.833, "Al174": 1.841, "Al157": 1.897}, "bond_angles_degrees": [93.8, 96.6, 167.5], "iao_charge": -0.91, "iao_charge_in_the_clean_stack": -0.9}, {"atom": "Al154", "bonds_angstrom": {"O205": 1.768, "O215": 1.771, "O79": 1.787, "O210": 1.86}, "bond_angles_degrees": [90.0, 92.2, 102.4, 115.4, 124.1, 128.7], "iao_charge": 1.33, "iao_charge_in_the_clean_stack": 1.32}, {"atom": "O134", "bonds_angstrom": {"Al149": 1.776, "Al171": 1.939, "Al179": 1.956}, "bond_angles_degrees": [112.2, 122.0, 123.6], "iao_charge": -0.88, "iao_charge_in_the_clean_stack": -0.89}, {"atom": "Al182", "bonds_angstrom": {"O113": 1.772, "O210": 1.815, "O62": 1.816, "O115": 1.894}, "bond_angles_degrees": [80.4, 95.6, 102.8, 115.7, 129.3, 136.8], "iao_charge": 1.35, "iao_charge_in_the_clean_stack": 1.36}], "new_bonds_angstrom": {"In38–O138": 2.46, "O101–Zn271": 1.92, "O115–Al182": 1.89, "O122–Al146": 1.88, "O134–Al171": 1.94, "O259–Zn271": 2.12, "O262–Zn271": 1.91, "O264–Zn271": 1.91}, "broken_bonds_angstrom": {"O98–Al154": 2.36, "O134–Al182": 2.71}, "largest_move_of_a_host_atom_angstrom": {"within 5 Å": 0.95, "beyond": 0.78}, "included_correction_for_periodic_images_eV": 0.09, "near_atoms_angstrom": {"Zn271": [0.05, 0.02, 0.02], "O262": [0.54, -0.88, 1.63], "O264": [1.32, -0.24, -1.4], "O101": [0.11, 1.94, -0.15], "O259": [-1.68, -1.18, -0.21], "Al147": [-0.84, -1.33, 2.55], "Ga11": [1.07, 2.29, -1.68], "O260": [0.72, -2.97, -0.02], "Al168": [-3.06, -0.12, 0.34], "O61": [-2.7, 1.46, 0.94], "Al157": [1.55, -2.37, 1.59], "Al180": [-1.22, -3.05, -0.06], "O250": [-2.29, -0.43, 2.32], "Zn44": [0.6, -0.31, -3.26], "In14": [2.2, -2.07, -1.41], "Al164": [-0.34, 3.17, 1.02], "O137": [-0.62, 2.34, 2.53], "O115": [3.14, -2.42, 0.74], "O205": [3.2, 3.04, 1.74], "O215": [0.87, 4.47, 1.33], "Al192": [0.9, -4.85, 0.51], "O98": [1.68, -4.21, 2.03], "Al179": [2.78, 4.46, -1.41], "O62": [2.46, -4.99, -0.43], "Al154": [2.42, 4.55, 2.2], "Al182": [3.79, -4.19, 0.52], "Al174": [2.29, -3.88, 3.74], "O113": [5.27, -3.28, 0.16], "O134": [4.57, 4.48, -0.61], "Al171": [4.93, 3.97, 1.22], "O79": [2.57, 5.01, 3.92], "Al149": [-4.96, 4.5, -1.61], "O210": [3.96, 5.48, 1.74]}}, "change of HSE06's formation energy in a cell of twice the area, eV": -0.09, "higher_forms_without_the_electronic_search": {"r²SCAN": [{"eV_higher": 0.04, "net_spin_moment_mu_B": 0, "new_bonds_angstrom": {"O101–Zn271": 1.92, "O115–Al182": 2.25, "O122–Al146": 1.92, "O134–Al171": 2.08, "O259–Zn271": 2.1, "O262–Zn271": 1.9, "O264–Zn271": 1.93}, "broken_bonds_angstrom": {"O98–Al154": 2.38}}, {"eV_higher": 0.1, "net_spin_moment_mu_B": 0, "new_bonds_angstrom": {"Ga11–O264": 1.92, "O98–Al182": 2.09, "O101–Zn271": 1.96, "O115–Al182": 1.91, "O122–Al146": 1.88, "O134–Al171": 1.93, "Al156–O210": 2.15, "Al192–O216": 1.85, "O259–Zn271": 2.05, "O262–Zn271": 1.9, "O264–Zn271": 1.98}, "broken_bonds_angstrom": {"Ga11–O216": 3.0, "Ga18–O129": 2.6, "O98–Al192": 2.39, "O134–Al182": 3.15, "Al150–O236": 2.39}}, {"eV_higher": 0.22, "net_spin_moment_mu_B": 0, "new_bonds_angstrom": {"O101–Zn271": 1.93, "O122–Zn271": 2.02, "O134–Al171": 2.14, "O262–Zn271": 1.88, "O264–Zn271": 1.96}, "broken_bonds_angstrom": {"O134–Al179": 2.42}}]}}], "to_add_to_HSE06's_formation_energies_eV": {"with Al from amorphous Al₂O₃ that is in equilibrium with the element O": -7.49}, "charges_tried_and_not_held": {"r²SCAN": {"+1": "a hole lay in the stack's own filled states, wholly or in part"}}, "agreement_of_the_functionals": {"formation_energies_of_one_sign": "3 of 3"}, "run_times": ["r²SCAN relaxation in our DFT code, 14 runs (270 atoms): 64 to 579 s each on 16 vCPUs (AMD EPYC, AMD EPYC 9755, Intel Xeon).", "search of the defect's forms with the learned potential PET-MAD, 2 runs (270 atoms): 187 to 280 s each on 16 vCPUs (AMD EPYC).", "r²SCAN single point with a search for lower states in our DFT code, 3 runs (270 atoms): 129 to 299 s each on 16 vCPUs (AMD EPYC, Intel Xeon).", "r²SCAN rough single points on the proposed forms in our DFT code, 4 runs (270 atoms): 125 to 405 s each on 16 vCPUs (Intel Xeon).", "relaxations with a learned potential, and not DFT, 4 runs (270 atoms): 8 to 9 s each on one shared H100.", "HSE06 relaxation in our DFT code, 2 runs (270 to 540 atoms): 25 to 32 s each on one H200.", "HSE06 single point with a search for lower states in our DFT code, 6 runs (270 atoms): 598 to 7,957 s each on 32 vCPUs (AMD EPYC, Intel Xeon).", "HSE06 relaxation in our DFT code, 2 runs (270 atoms): 904 to 1,451 s each on 32 vCPUs (AMD EPYC).", "HSE06 relaxation in our DFT code, 2 runs (270 atoms): 468 to 2,277 s each on 16 vCPUs (AMD EPYC, AMD EPYC 9755).", "HISS single point with a search for lower states in our DFT code, 4 runs (270 atoms): 909 to 1,337 s each on 32 vCPUs (Intel Xeon).", "TASK single point with a search for lower states in our DFT code, 4 runs (270 atoms): 136 to 474 s each on 16 vCPUs (AMD EPYC, Intel Xeon, Intel Xeon 6975P-C).", "HSE06 relaxation in our DFT code, 3 runs (540 atoms): 51 to 132 s each on one H100."]}